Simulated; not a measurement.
{"fragment": "CH3C(CH)OH", "formula": "C3H5O", "face": "Ni(111)", "about": "Part of a network of reactions for the thermal atomic layer deposition of Ni on itself. The slab was cut from the crystal at rev-vdW-DF2's lattice (a = 3.497 Å), and is 6.1 Å thick, with its lowest 50% of atoms held. It's a magnet in rev-vdW-DF2, with up to 0.7 μB on an atom, and the learned potentials that proposed its structures take no spin. In rev-vdW-DF2's tests of this slab with Cl, CO and an adatom, a finer k-mesh than the energies' moved an energy of adsorption by up to 0.01 eV (0.8%), a wider cell (where the site was the same) by 0.007 eV (0.4%), and more held layers by 0.01 eV (0.6%), where the percentages are of those energies' mean size. r²SCAN+rVV10 makes the clean slab a stronger magnet than rev-vdW-DF2 does (0.81 μB an atom against 0.65), and can stand apart on it: counted from CH₄ and H₂, it puts a C atom 0.48 eV higher, against at most 0.13 on the pure metals without spin.", "method": "Plane-wave PAW DFT. rev-vdW-DF2 made the structures and vibrations, from starts that learned potentials proposed, and r²SCAN+rVV10, optB88-vdW and RPBE are single points on those structures. optB88-vdW is close kin to rev-vdW-DF2, so their agreement shows little, and RPBE has no dispersion, so it binds large fragments too weakly. A star marks what is adsorbed. Each fragment is alone in its cell on a clean face, where a film that grows is crowded and rough. Energies are electronic, with no zero-point energy unless they say so. The slab is Ni64, with its lowest 32 atoms held, in a cell of 0.85 nm² by 22.5 Å, with a dipole correction. Its k-mesh is 2×2 shifted for structures and 3×3 shifted for energies, which are extrapolated from a Gaussian smearing of 0.2 eV. Each energy had a search for lower electronic states. rev-vdW-DF2's also tested for a magnet, and the other methods have spin only where it found one. Free molecules and solids were relaxed in rev-vdW-DF2 too, in cells and meshes of their own, and each method has one cutoff for them and the slab. Atoms count as bonded within 1.22 times the sum of their covalent radii plus 0.1 Å, and hollows of different stacking aren't told apart. Wavenumbers are with the slab held still, so by the reduced mass the stretch of a bond to one of its atoms is too low, by up to about half where that atom is much the lighter.", "search": "The learned potential PET-MAD relaxed 112 starts, which were made by docking it at random sites. It then tried 64 changes to the lowest. Another learned potential relaxed 144 more starts. DFT relaxed 5 of the proposed structures.", "known_errors": ["Against 9 binding energies of H, O and small molecules on Ru, Rh and Ir, derived from measurements, the mean absolute error was 0.33 eV (29% of the mean size) in rev-vdW-DF2, 0.49 (43%) in r²SCAN+rVV10, 0.33 (29%) in optB88-vdW and 0.29 (25%) in RPBE. In rev-vdW-DF2, all of them were too strong. RPBE's error is mostly that of NH₃ and two alkanes, which it binds too weakly or not at all. In rev-vdW-DF2, 7 differences between them of over 0.2 eV (0.61 on average) were 25% off, and 100% had the right sign. So rev-vdW-DF2 missed our pass mark (0.2 eV and 25%, with differences under 50% off and 85% right in sign). Trends between faces are barely tested. No measured case had a halogen, a precursor or a large ligand, or was on Mo or a compound.", "A random 75 early fragments were searched again, about three times as hard and from another seed. In rev-vdW-DF2 that found a state over 0.1 eV lower (3% of a mean formation energy) in 6 of them, by at most 0.8 eV. The larger ones among them had had about 50 to 65 starts on PET-MAD, where later ones have 112."], "first_starts_that_became_something_else_on_PET-MAD": {"CH3C(C)OH* + H*": 1}, "formation_energy_eV": {"reaction": "3 CH4(g) + H2O(g) → CH3C(CH)OH* + 4.5 H2(g)", "rev-vdW-DF2": 2.6, "r²SCAN+rVV10": 2.89, "optB88-vdW": 2.63, "RPBE": 3.97, "range": "1.37 eV, 45% of their mean size (0.29 eV without RPBE)", "signs": "agree"}, "in_rev-vdW-DF2": {"bonded": "C to 3 Ni; H to 1 Ni", "bonds_to_the_slab_Å": {"C1–Ni(s)": [1.91, 2.0, 2.0], "H2–Ni(s)": [1.72]}, "own_bonds_Å": {"C1–H2": 1.17, "C1–C3": 1.41, "C3–C4": 1.49, "C4–H5": 1.1, "C4–H6": 1.1, "C4–H7": 1.1, "C3–O8": 1.34, "O8–H9": 1.0}, "bader_charge_e": -0.22, "bader_charges_e": {"C1": -0.41, "H2": 0.02, "C3": 0.57, "C4": 0.04, "H5": 0.04, "H6": 0.05, "H7": 0.03, "O8": -1.08, "H9": 0.53}, "work_function_eV": {"clean": 5.33, "with_it": 4.62}, "d_band_centre_of_the_bonded_atoms_when_clean_eV": -1.46, "moment_of_the_cell_μB": {"clean": 41.45, "with_it": 40.54}, "largest_move_of_a_slab_atom_Å": 0.1, "wavenumbers_cm-1": "48 69 115 155 188 251 334 454 499 556 632 695 866 991 999 1151 1250 1351 1365 1397 1415 1456 2280 2943 3003 3048 3179", "poses_and_their_eV_above_it_on_the_structures_mesh": [["C to 3 Ni; H to 1 Ni", 0.0], ["C to 3 Ni; C to 1 Ni; O to 1 Ni", 0.04], ["C to 3 Ni; C to 1 Ni; O to 1 Ni", 0.09]], "structure_Å": "C1 0.00 0.00 1.40; H2 0.00 -1.13 1.72; C3 0.62 0.70 2.46; C4 1.56 0.09 3.44; H5 1.08 0.04 4.43; H6 2.45 0.72 3.54; H7 1.87 -0.92 3.12; O8 0.27 1.95 2.79; H9 -0.40 2.28 2.14; Ni(s) -1.18 0.71 0.09; Ni(s) 0.08 -1.47 0.04; Ni(s) 1.34 0.72 0.10"}, "run_times": ["a search for a fragment's poses with the learned potential PET-MAD (73 atoms): 533 s on 16 vCPUs (Intel Xeon).", "relaxations with a learned potential, and not DFT (73 atoms): 22 s on one shared H100.", "rev-vdW-DF2 relaxation of a slab, 6 runs (64 to 73 atoms): 78 to 378 s each on 16 vCPUs (AMD EPYC, Intel Xeon).", "rev-vdW-DF2 single point on a slab, with a search for lower electronic states, 4 runs (64 to 73 atoms): 145 to 469 s each on 16 vCPUs (AMD EPYC, Intel Xeon).", "r²SCAN+rVV10 single point on a slab, with a search for lower electronic states, 2 runs (64 to 73 atoms): 550 to 1,234 s each on 16 vCPUs (Intel Xeon).", "optB88-vdW single point on a slab, with a search for lower electronic states, 2 runs (64 to 73 atoms): 158 to 525 s each on 16 vCPUs (AMD EPYC, Intel Xeon).", "RPBE single point on a slab, with a search for lower electronic states, 2 runs (64 to 73 atoms): 187 to 316 s each on 16 vCPUs (Intel Xeon).", "rev-vdW-DF2 force constants of an adsorbate by finite differences in the DFT code, 2 runs (73 atoms): 1,110 to 1,132 s each on 16 vCPUs (Intel Xeon)."]}